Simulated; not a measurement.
{"formula": "Y3Sn4", "space_group": "Cmcm", "property": "relaxed structure and formation energy", "method": {"name": "r²SCAN", "program": "dft", "known_error": "On alloys and other crystals with few anions or none in our tests, it missed measured formation enthalpies by 0.05 eV per atom and volumes by 1.5% on average. Its competing phases and elements may have used any of our builds. Put on one zero, their energies agreed within 0.13 meV per atom in nine of ten, but about one magnetic run in fifty ended in another state."}, "notes": ["A learned potential took the relaxation's first steps, and DFT finished it. No distortion of lower symmetry was looked for, except any that an order of spins or orbitals brings, so the crystal may be unstable against one.", "The values with spin–orbit coupling rest on a further run, with no atom moved. All the others leave it out.", "The hull is built from a list of measured and predicted phases of these elements, in the same method. Most of those were relaxed by a learned potential and then loosely by DFT, which in a few left the potential's cell as it was.", "In our tests the cohesive energies of 22 transition metals missed by 0.4 eV per atom on average, and a compound carries its elements' errors in proportion.", "The states at the Fermi level are averaged over about 0.1 eV.", "A label such as Y1 counts that element's sites, in the structure's order.", "The formation energy is relative to hcp Y (ferromagnetic in r²SCAN, unlike the real metal; the moments lower that metal by about 40 meV per Y atom) and grey Sn.", "Our list of phases has no other structure of this formula, so none was compared.", "r²SCAN puts grey tin, the reference for Sn, about 0.1 eV per atom too far below white tin, the metal (against the real difference in Mehl et al., arXiv:2010.07168). So a metal's formation energy can be about 0.1 eV too high for each Sn atom, as our fit to measured intermetallics also finds, with a wide scatter. That changes its energy above the hull only where elemental Sn is a competing phase."], "structure": {"cell": {"a": 4.33, "b": 11.439, "c": 15.507}, "sites": [["Y", "4c", 0, 0.0629, 0.25], ["Y", "8f", 0, 0.3369, 0.0973], ["Sn", "4a", 0, 0, 0], ["Sn", "4c", 0, 0.7963, 0.25], ["Sn", "8f", 0, 0.3725, 0.6081]], "relaxed_in": "r²SCAN", "before_relaxation": {"source": "a calculated one, made by putting other elements into a structure from the Materials Project or the Crystallography Open Database and relaxing it with the learned potential PET-OMat", "space_group": "Cmcm", "cell": {"a": 4.374, "b": 11.447, "c": 15.469}, "sites": [["Y", "4c", 0, 0.0625, 0.25], ["Y", "8f", 0, 0.3342, 0.0975], ["Sn", "4a", 0, 0, 0], ["Sn", "4c", 0, 0.7958, 0.25], ["Sn", "8f", 0, 0.3758, 0.6083]]}}, "values": {"formation_energy_eV_per_atom": -0.748, "energy_above_hull_meV_per_atom": 13, "cohesive_energy_eV_per_atom": 4.38, "band_gap_eV": 0.0, "states_at_fermi_level_per_eV_per_atom": 0.32, "unenhanced_sommerfeld_coefficient_mJ_per_K2_per_mol_of_atoms": 0.76, "density_g_per_cm3": 6.41, "volume_Å3_per_atom": 27.43, "magnetic_order": "none", "formation_energy_with_spin_orbit_eV_per_atom": -0.75, "band_gap_with_spin_orbit_eV": 0.0, "states_at_fermi_level_with_spin_orbit_per_eV_per_atom": 0.32, "dimensions_of_bonding": 3, "is_polar": false, "nearest_neighbours_Å": {"Sn–Sn": 2.93, "Y–Sn": 3.05}, "neighbours": {"Y1": "7 Sn (1 at 3.05, 4 at 3.17 and 2 at 3.44 Å) [2 more Sn at 3.94 Å]", "Y2": "8 Sn at 3.21 to 3.33 Å", "Sn1": "4 Sn at 3.10 Å and 4 Y at 3.23 Å", "Sn2": "2 Sn at 2.93 Å and 7 Y (1 at 3.05, 4 at 3.24 and 2 at 3.44 Å)", "Sn3": "3 Sn (1 at 2.93 and 2 at 3.10 Å) and 6 Y at 3.17 to 3.33 Å"}, "shortest_distances_of_other_pairs_Å": {"Y–Y": 3.93}, "lowest_mixture_of_other_formulas": [{"formula": "YSn", "space_group": "Cmcm", "share_of_atoms": 0.571, "formation_energy_eV_per_atom": -0.853, "structure_is_by_analogy": true}, {"formula": "YSn2", "space_group": "Cmcm", "share_of_atoms": 0.429, "formation_energy_eV_per_atom": -0.639, "structure_is_from": "the Materials Project"}], "energy_above_that_mixture_meV_per_atom": 13}, "notes_on_the_results": {"notes": ["The relaxed crystal is itself among the listed phases, one built by analogy with a form of La₃Sn₄.", "No lower state came from starting with parallel spins."]}, "run_times": {"relaxation_and_ground_state": ["The learned potential PET-MAD, first guess at the structure, which DFT may not use (14 atoms): 16 s on 4 vCPUs (AMD EPYC).", "r²SCAN single point, 2 runs (14 atoms): 12 s (96 k-points, light settings) and 19 s (24 k-points, spin-polarised) on 4 vCPUs (AMD EPYC).", "r²SCAN single point, 3 runs (14 atoms): from 11 s (96 k-points, spin-polarised, light settings) to 13 s (288 k-points) on 16 vCPUs (AMD EPYC), summing to 35 s.", "r²SCAN relaxation (14 atoms, 120 k-points, 6 steps): 15 s on 16 vCPUs (AMD EPYC).", "r²SCAN single point with band energies (14 atoms, 180 k-points, bands at 130 k-points): 19 s on 16 vCPUs (AMD EPYC).", "r²SCAN single point with density of states (14 atoms, 54 k-points, 432-point k-mesh for the density of states): 20 s on 16 vCPUs (AMD EPYC).", "r²SCAN+SOC single point with density of states (14 atoms, 54 k-points, 432-point k-mesh for the density of states): 43 s on 16 vCPUs (AMD EPYC).", "Together these used 38 vCPU-minutes."]}}